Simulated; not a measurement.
{"formula": "Li2PbGeBr6", "space_group": "R3", "property": "orbital make-up of the electronic states", "method": {"name": "r²SCAN+rVV10, with Löwdin's projections of the states", "program": "our DFT code", "known_error": "In our tests on 61 crystals, our DFT code and VASP agreed within 0.05 eV on a centre and 1 point on a share nine times in ten, but another choice of orbitals often changes a share by 10 to 60% of itself, and typically moves a centre by 0.1 eV, or by 0.3 for an early metal's d and 0.7 for a metal's p."}, "notes": ["Our DFT code projects the states on free atoms' orbitals, made orthogonal by Löwdin's method, and our own script averages over energy, so counts and shares are approximate.", "A shell's centre is the mean energy of the middle 80% of its filled states, over all its element's atoms, and its marks are the means around their 10% and 90% points. Its count includes its share of the bonds, so a formally empty shell has one too.", "Energies are from the valence-band top, and states are counted down to −17 eV. A shell may have gaps between its marks, so its centre is a mean and needn't be a level. Weight in a distant band can pull a mark far out, and the centre too.", "The shares of the highest filled and the lowest empty state are means over any states that are degenerate with them. Those within 0.3 eV can differ, since a flatter band nearby can outweigh that state.", "The rest of the states lies in shells that aren't named, such as most elements' outer s, or in no orbital, as between the atoms. Most metals' empty p shells aren't projected on, so their neighbours' counts and shares take in part of that weight.", "These states are calculated without spin–orbit coupling, which would split Br 4p and Pb 6p.", "The remaining notes are on the crystal's structure and ground state.", "Without spin–orbit coupling, the gap in r²SCAN+rVV10 of a halide of Tl or Pb is typically about 10% too narrow.", "With spin–orbit coupling a gap in r²SCAN+rVV10 is usually too narrow, so it needn't be nearer the real one than the gap without."], "values": {"filled_shells": {"Pb 6s": {"electrons_per_atom": 2.0, "centre_eV": -6.75, "lower_mark_eV": -8.1, "upper_mark_eV": -1.1}, "Pb 6p": {"electrons_per_atom": 1.4, "centre_eV": null, "lower_mark_eV": null, "upper_mark_eV": -1.7}, "Ge 4s": {"electrons_per_atom": 1.9, "centre_eV": -6.01, "lower_mark_eV": -8.9, "upper_mark_eV": -0.3}, "Ge 4p": {"electrons_per_atom": 1.6, "centre_eV": null, "lower_mark_eV": null, "upper_mark_eV": -1.8}, "Br 4p": {"electrons_per_atom": 5.5, "centre_eV": -2.03, "lower_mark_eV": -3.6, "upper_mark_eV": -0.8}}, "shares_within_0.3_eV_of_the_valence_band_top_percent": {"Br 4p": 76, "Ge 4s": 18, "Ge 4p": 2, "Pb 6s": 2, "Pb 6p": 1, "the rest": 1}, "shares_within_0.3_eV_of_the_conduction_band_bottom_percent": {"Ge 4p": 38, "Pb 6p": 38, "Br 4p": 13, "the rest": 11}, "shares_of_the_highest_filled_state_percent": {"Br 4p": 69, "Ge 4s": 16, "Pb 6s": 7, "Ge 4p": 3, "Pb 6p": 3, "the rest": 2}, "shares_of_the_lowest_empty_state_percent": {"Pb 6p": 40, "Ge 4p": 37, "Br 4p": 11, "the rest": 12}}, "structure": {"cell": {"a": 7.114, "c": 19.051}, "sites": [["Li", "3a", 0, 0, 0], ["Li", "3a", 0, 0, 0.4831], ["Pb", "3a", 0, 0, 0.1874], ["Ge", "3a", 0, 0, 0.6731], ["Br", "9b", 0.0067, 0.3726, 0.7519], ["Br", "9b", 0.0113, 0.6078, 0.2549]], "relaxed_in": "r²SCAN+rVV10", "starting_structure": "a calculated one from the Alexandria database"}, "ground_state": {"method": "r²SCAN+rVV10", "program": "our DFT code", "energy_above_hull_meV_per_atom": 30, "magnetic_order": "none"}, "notes_on_the_results": {"notes": ["Part of Pb 6p lies far down, among the s bands, which pull its lower mark down to −14.0 eV, and can pull its centre too, which comes out at −3.92 eV, so neither is given as a value.", "Part of Ge 4p lies far down, among the s bands, which pull its lower mark down to −13.4 eV, and can pull its centre too, which comes out at −4.02 eV, so neither is given as a value."]}, "run_times": {"this_property": ["Our DFT code, r²SCAN+rVV10 single point with density of states (10 atoms, 5×5×5 k-mesh, 10×10×10 k-mesh for the density of states): 42 s on 16 vCPUs (Intel Xeon)."]}}